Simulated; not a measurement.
{"formula": "Sr2PbZrO6", "space_group": "P2_1/c", "property": "band gap", "method": {"name": "HSE06, without phonons or spin–orbit coupling, but for the values that name the coupling", "program": "dft", "known_error": "In our tests on 150 semiconductors to which it gave 1 to 4 eV, HSE06 missed the measured gap by 0.3 eV on average, and was up to about 1 eV too narrow in ionic ones."}, "notes": ["The change that spin–orbit coupling makes to the gap is from HSE06 made self-consistent with it.", "Coordinates of k are in the reciprocal axes of the conventional cell."], "structure": {"cell": {"a": 5.828, "b": 5.91, "c": 10.123, "beta": 125.13}, "sites": [["Sr", "4e", 0.2405, 0.0388, 0.7495], ["Pb", "2a", 0, 0, 0], ["Zr", "2d", 0.5, 0, 0.5], ["O", "4e", 0.1707, 0.2051, 0.4572], ["O", "4e", 0.2508, 0.7147, 0.4549], ["O", "4e", 0.3379, 0.025, 0.2547]], "relaxed_in": "r²SCAN", "starting_structure": "a calculated one from the Alexandria database"}, "values": {"band_gap_eV": 3.78, "gap_type": "indirect", "valence_top_at": "zone-boundary point k = (0.5, 0, 0)", "conduction_bottom_at": "Γ", "least_direct_gap_eV": 4.07, "least_direct_gap_at": "zone-boundary point k = (0.5, 0.5, −0.5)", "band_gap_with_spin_orbit_eV": 3.78, "least_direct_gap_with_spin_orbit_eV": 4.09}, "ground_state": {"method": "r²SCAN", "program": "dft", "energy_above_hull_meV_per_atom": 0, "band_gap_eV": 2.83, "band_gap_with_spin_orbit_eV": 2.84, "magnetic_order": "none"}, "run_times": {"this_property": ["HSE06 single point with band energies, 2 runs (20 atoms): 29 s (18 k-points, bands at 2 k-points) and 55 s (36 k-points, bands at 10 k-points) on 16 vCPUs (Intel Xeon).", "HSE06+SOC single point with band energies (20 atoms, 18 k-points, bands at 2 k-points): 47 s on 32 vCPUs (AMD EPYC).", "Together these used 47 vCPU-minutes."]}}